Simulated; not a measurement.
{"formula": "Ti3Mn2Ru", "space_group": "P4/mmm", "property": "plasma frequency and Fermi velocity", "method": {"name": "r²SCAN", "program": "The DFT code and BoltzTraP2 26.3.1", "known_error": "In our tests on 28 metals, its plasma frequencies missed the measured ones by 13% in the median and were mostly too high, most of all in the magnets Fe and FeSn, at 1.7 and 2.6 times the measured."}, "notes": ["BoltzTraP2 interpolated the bands from 216 irreducible k-points. The sums over the Fermi surface are at 300 K, without spin–orbit coupling. The plasma frequency is Drude's, unscreened. All electrons are taken to have one mean free path λ, which isn't calculated. Correlations that make electrons heavier are left out.", "These are the figures of the magnetic order that is given, and can change much with that order.", "The remaining notes are on the crystal's structure and ground state.", "r²SCAN can give a metal moments that are too large, or that the real one lacks, and can choose the wrong order."], "caution": "The crystal's structure or ground state is in some doubt; see the notes after the results.", "structure": {"cell": {"a": 3.038, "c": 9.117}, "sites": [["Ti", "1a", 0, 0, 0], ["Ti", "2g", 0, 0, 0.3316], ["Mn", "2h", 0.5, 0.5, 0.1636], ["Ru", "1d", 0.5, 0.5, 0.5]], "relaxed_in": "r²SCAN", "starting_structure": "a calculated one from the Alexandria database"}, "values": {"plasma_frequency_eV": 4.35, "rms_fermi_velocity_1e5_m_per_s": 4.05, "resistivity_times_mean_free_path_1e-16_ohm_m2": 11.4, "lowest_plasma_frequency_eV": 3.41, "highest_plasma_frequency_eV": 4.75, "resistivity_times_mean_free_path_along_best_axis_1e-16_ohm_m2": 9.18, "resistivity_times_mean_free_path_along_worst_axis_1e-16_ohm_m2": 22.3, "spin_polarisation_of_current_percent": -39}, "ground_state": {"method": "r²SCAN", "program": "dft", "energy_above_hull_meV_per_atom": 0, "magnetic_order": "ferrimagnetic", "kind_of_order_is_decided_in_this_method": false}, "notes_on_the_results": {"notes": ["The plasma frequency is 4.75 eV in the ab plane and 3.41 along c, with a root mean square of 4.35.", "The resistivity times λ is 9.18 × 10⁻¹⁶ Ω m² in the ab plane and 22.3 along c, with a harmonic mean of 11.4.", "The mean plasma frequency is 2.40 eV for the majority spin and 3.63 eV for the minority spin, which add in squares. In these sums the two spins have 0.11 and 0.51 states per eV and atom, with root-mean-square velocities of 5.29 and 3.73 × 10⁵ m/s. With one relaxation time, the current's spin polarisation is 39%, in favour of the minority spin.", "The remaining notes are on the crystal's structure and ground state.", "The magnetic order is undecided, since the lowest states are too close to rank with confidence."]}, "run_times": {"this_property": ["r²SCAN single point with band energies (6 atoms, 1,024 k-points, bands at 98 k-points, spin-polarised): 30 s on 4 vCPUs (AMD EPYC).", "r²SCAN single point with band energies, 2 runs (6 atoms, 1,024 k-points, spin-polarised): 13 s (bands at 216 k-points) and 16 s (bands at 320 k-points) on 16 vCPUs (AMD EPYC).", "BoltzTraP2, band interpolation and Boltzmann transport, 2 runs (6 atoms): 12 s (13 bands, 98 irreducible k-points) and 12 s (14 bands, 216 irreducible k-points) on 4 vCPUs (AMD EPYC).", "Together these used 11 vCPU-minutes."]}}